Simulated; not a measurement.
{"formula": "Sc6CrGa2", "space_group": "P-62m", "property": "electric field gradients and quadrupole couplings", "method": {"name": "r²SCAN", "program": "dft", "known_error": "In our tests on 74 crystals, none a known magnet or with a U, 83 quadrupole couplings lay typically 10% from the measured ones, but small ones can be far off, and in four salts with nearly degenerate d orbitals Fe's Mössbauer splittings were mostly 1.6 to 3 times too large."}, "notes": ["The gradients are for atoms at rest. Vzz is the tensor's principal value of largest size. A coupling is the size of eQVzz/h, for the isotope's tabulated quadrupole moment Q (Stone, IAEA, INDC(NDS)-0833, 2021). A site's number counts its element's sites in the structure's order.", "The gradients are those of the magnetic state, whose order, uneven filling of the orbitals or slight distortion can give a site a gradient or an asymmetry that the structure's symmetry forbids. Where it makes a site's atoms differ, the largest is given. An NQR line leaves out the hyperfine field of that order, which would split it.", "The remaining notes are on the crystal's structure and ground state.", "r²SCAN puts the magnetic metals Cr, Fe and Co too low in energy beside many of their compounds, so one that has been made can seem unstable, most of all where that element is among its competing phases.", "r²SCAN can give a metal moments that are too large, or that the real one lacks, and can choose the wrong order."], "caution": "Some of these results are doubtful; see the notes after them.", "values": {"sites": {"Sc1": {"Vzz_1e21_V_per_m2": -1.28, "asymmetry": 0.32, "isotope": "45Sc", "quadrupole_coupling_size_MHz": 6.8, "highest_NQR_line_MHz": 1.44}, "Sc2": {"Vzz_1e21_V_per_m2": 0.33, "asymmetry": 0.71, "isotope": "45Sc", "quadrupole_coupling_size_MHz": 1.75, "highest_NQR_line_MHz": 0.356}, "Cr": {"Vzz_1e21_V_per_m2": 3.79, "asymmetry": 0.0, "isotope": "53Cr", "quadrupole_coupling_size_MHz": 13.7, "highest_NQR_line_MHz": 6.87}, "Ga": {"Vzz_1e21_V_per_m2": 11.2, "asymmetry": 0.0, "Vzz_axis": "along c", "isotope": "69Ga", "quadrupole_coupling_size_MHz": 46.3, "highest_NQR_line_MHz": 23.2}}}, "structure": {"cell": {"a": 7.885, "c": 3.558}, "sites": [["Sc", "3f", 0.3962, 0, 0], ["Sc", "3g", 0.7313, 0, 0.5], ["Cr", "1a", 0, 0, 0], ["Ga", "2d", "1/3", "2/3", 0.5]], "relaxed_in": "r²SCAN", "starting_structure": "a calculated one from the Alexandria database"}, "ground_state": {"method": "r²SCAN", "program": "dft", "energy_above_hull_meV_per_atom": 53, "magnetic_order": "ferromagnetic"}, "notes_on_the_results": {"notes": ["By Löwdin's projections, Ga's p orbital along the axis of Vzz holds 0.78 electrons, and the two across it 1.08 each on average. These counts move charge from anions to cations, so they compare only between sites with like neighbours, and to about 0.03 electron. In our tests such counts followed large changes of a gradient, but not always those of about 10%.", "At Sc1, Sc2 and Cr, a coarser mesh of k-points may change the gradient by up to a quarter, or by 0.04 × 10²¹ V/m² where it is small."]}, "run_times": {"this_property": ["r²SCAN single point with electric field gradients, 2 runs (9 atoms, spin-polarised): 59 s (1,152 k-points) and 61 s (2,783 k-points) on 16 vCPUs.", "r²SCAN single point (9 atoms, 686 k-points, spin-polarised): 26 s on 16 vCPUs (AMD EPYC).", "Together these used 39 vCPU-minutes."]}}